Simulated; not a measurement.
{"formula": "Na2Ti2As2O", "space_group": "I4/mmm", "property": "relaxed structure and ground state", "method": {"name": "r²SCAN+rVV10", "program": "dft", "in_general": "The crystal is relaxed with density functional theory in a plane-wave PAW code, using r²SCAN+rVV10, with spin. That is r²SCAN, a meta-GGA functional, with the nonlocal rVV10 term for dispersion forces. DFT starts from a learned potential's guess (PET-MAD or PET-OMat) where that lies near the starting structure, and from the starting structure too where the guess goes far. A few collinear magnetic orders are tried wherever a moment survives, and the relaxation keeps the starting symmetry unless such an order lowers it. All this is at 0 K, for perfectly ordered crystals, without zero-point energy, spin–orbit coupling or a Hubbard U."}, "caution": "Some of these results are doubtful; see the notes after them.", "values": {"volume_Å3_per_atom": 17.76, "density_g_per_cm3": 4.11, "formation_energy_eV_per_atom": -1.448, "cohesive_energy_eV_per_atom": 4.46, "band_gap_eV": 0.17, "least_direct_gap_eV": 0.31, "magnetic_order": "antiferromagnetic", "net_spin_moment_μB_per_formula_unit": 0.0, "largest_atomic_spin_moment_μB": 0.47}, "structure": {"cell": {"a": 4.055, "c": 15.121}, "sites": [["Na", "4e", 0, 0, 0.1813], ["Ti", "4c", 0, 0.5, 0], ["As", "4e", 0, 0, 0.3812], ["O", "2a", 0, 0, 0]], "relaxed_in": "r²SCAN+rVV10", "starting_structure": "a calculated one from the Materials Project", "before_relaxation": {"space_group": "I4/mmm", "cell": {"a": 4.07, "c": 15.477}, "sites": [["Na", "4e", 0, 0, 0.182], ["Ti", "4c", 0, 0.5, 0], ["As", "4e", 0, 0, 0.3825], ["O", "2a", 0, 0, 0]]}}, "notes_on_the_results": {"notes": ["Relaxed Na₂Ti₂As₂O: space group I4/mmm, 7 atoms in the primitive cell, 17.76 Å³ per atom, 4.11 g/cm³", "Neighbours: Na has 1 O at 2.74 Å and 5 As at 3.02 Å [NaOAs₅ octahedron, angles 72 to 108°]. Ti has 2 O at 2.03 Å (180° apart), 4 As at 2.71 Å and 4 Ti at 2.87 Å [TiO₂As₄ octahedron, angles 83 to 97°]. As has 4 Ti at 2.71 Å and 5 Na at 3.02 Å. O has 4 Ti at 2.03 Å and 2 Na at 2.74 Å. The shortest Na–Ti distance is 3.41 Å and Na–Na 3.54 Å.", "Formation energy: −1.448 eV per atom, from bcc Na (space group Im-3m), ω-Ti (space group P6/mmm, lower in r²SCAN+rVV10 than its usual form), grey As (space group R-3m) and O₂ molecules.", "Magnetism: antiferromagnetic, with no net moment. Spins are opposed in half of the Ti–Ti pairs at 2.87 Å and in half at 4.05 Å. The pairs that O bridges at over 140° are Ti–O–Ti at 4.05 Å (180°), all opposed. The moments within atomic spheres, whose radii are about 0.4 of each atom's shortest bond and so grow with it, are Ti ±0.47; As ±0.05 and 0.00 μB.", "This is the lowest state found from nine collinear starts. On the structure relaxed from parallel spins, rougher runs with fewer k-points give the states these energies in meV per Ti, by the share of Ti–Ti pairs that are opposed: this order (half at 2.87 Å, half at 4.06 Å and half at 7.55 Å), −14.3; parallel, 0; none at 2.87 Å, none at 4.06 Å and all at 7.55 Å, +0.3; all at 2.87 Å, none at 4.06 Å and none at 7.55 Å (0.2 μB on Ti), +16.7; half at 2.87 Å, all at 4.06 Å and none at 7.55 Å (0.2 μB on Ti), +33. With each relaxed and with the full k-points, this state lies 20 meV per Ti below parallel spins. The list leaves out further states, from −0.2 up.", "This order shifts atoms by up to 0.03 Å, which is averaged out in the structure above.", "Band gap (r²SCAN+rVV10): 0.17 eV, indirect. The least direct gap is 0.31 eV. That is in the zone of the magnetic cell, which is 4 times as large as the crystal's primitive cell and folds its bands."]}, "run_times": {"this_calculation": ["The learned potential PET-MAD, first guess at the structure, which DFT may not use (7 atoms): 23 s on 4 vCPUs (AMD EPYC).", "r²SCAN+rVV10 single point, 5 runs (7 atoms): from 4 s (243 k-points, light settings) to 13 s (243 k-points, spin-polarised, light settings) on 4 vCPUs, summing to 46 s.", "r²SCAN+rVV10 single point, 10 runs (spin-polarised): from 5 s (14 atoms, 144 k-points, light settings) to 22 s (28 atoms, 72 k-points, light settings) on 16 vCPUs, summing to 1.7 min.", "r²SCAN+rVV10 relaxation, 4 runs (spin-polarised): from 10 s (7 atoms, 800 k-points, 4 steps) to 37 s (28 atoms, 100 k-points, 5 steps) on 16 vCPUs, summing to 83 s.", "r²SCAN+rVV10 single point with band energies, 3 runs (28 atoms, 100 k-points, spin-polarised): from 26 s (bands at 30 k-points) to 87 s (bands at 108 k-points) on 16 vCPUs, summing to 2.4 min.", "Together these used 93 vCPU-minutes."]}}